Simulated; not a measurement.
{"formula": "PdSi0.5Sn0.5", "space_group": "Pnma", "property": "random alloy", "of": {"alloy": "PdSi1-xSnx", "x": 0.5}, "method": {"name": "r²SCAN on a special quasirandom cell of 64 atoms, at 0 K and without the entropy of mixing", "program": "The DFT code, and icet 4.0 for the arrangement", "known_error": "We have no test on such alloys, and in our tests on eight alloys of two metals, the mixing energy missed the measured or fitted one by 17 meV per atom on average, and by 48 in Cu–Au."}, "notes": ["Neither end member was found to have moments, and the cell was calculated without spin.", "The formation energy is relative to fcc Pd (ferromagnetic in r²SCAN, unlike the real metal; the moments lower that metal by about 10 meV per Pd atom), grey Sn and diamond Si.", "r²SCAN puts grey tin, the reference for Sn, about 0.1 eV per atom too far below white tin, the metal (against the real difference in Mehl et al., arXiv:2010.07168). So a metal's formation energy can be about 0.1 eV too high for each Sn atom, as our fit to measured intermetallics also finds, with a wide scatter. That changes its energy above the hull only where elemental Sn is a competing phase."], "structure": {"cell": {"a": 5.919, "b": 3.666, "c": 6.348}, "sites": [["Pd", "4c", 0.0027, 0.25, 0.1954], [{"Si": 0.5, "Sn": 0.5}, "4c", 0.1898, 0.25, 0.5802]], "relaxed_in": "r²SCAN", "starting_structure": "one between the relaxed PdSi and PdSn, both begun in the structure of PdSi, which is a measured one from the Crystallography Open Database"}, "values": {"mixing_energy_meV_per_atom": 49.4, "interaction_parameter_eV_per_shared_site": 0.395, "formation_energy_eV_per_atom": -0.458, "density_g_per_cm3": 8.67, "volume_Å3_per_atom": 17.22, "volume_above_vegards_law_percent": 1.2}, "ground_state": {"method": "r²SCAN", "program": "dft", "energy_above_hull_meV_per_atom": 54}, "notes_on_the_results": {"notes": ["Among measured and predicted phases the hull is of Pd2Si (P-62m) and Sn, and lies 5 meV per atom below the end members in this structure, from which the mixing energy is taken.", "The mixing energy takes the end members on their usual meshes, and would be 48.7 meV per atom with them on the cell's own k-points. In our tests on small cells of metals, the k-points left errors of up to 4 meV per atom in the mixing energy.", "The structure is the supercell's average, in PdSi's symmetry, and the atoms lie up to 0.37 Å from its sites. A learned potential took the relaxation's first steps, and DFT finished it."]}, "run_times": {"this_property": ["r²SCAN single point, 5 runs (8 atoms): from 6 s (280 k-points, light settings) to 14 s (90 k-points, spin-polarised) on 4 vCPUs, summing to 52 s.", "r²SCAN relaxation (8 atoms, 320 k-points, 6 steps): 20 s on 4 vCPUs (Intel Xeon Platinum 8488C).", "r²SCAN single point with band energies (8 atoms, 400 k-points, bands at 315 k-points): 14 s on 4 vCPUs (Intel Xeon 6975P-C).", "The learned potential PET-MAD, first guess at the structure, which DFT may not use (8 atoms): 12 s on 4 vCPUs (AMD EPYC).", "r²SCAN single point, 6 runs (8 atoms): from 8 s (60 k-points, spin-polarised) to 48 s (960 k-points) on 4 vCPUs (AMD EPYC), summing to 1.8 min.", "r²SCAN single point, 2 runs: 26 s (8 atoms, 960 k-points) and 4.8 min (64 atoms, 120 k-points) on 16 vCPUs (AMD EPYC).", "r²SCAN relaxation, 2 runs (6 steps): 10 s (8 atoms, 240 k-points) and 4.8 min (64 atoms, 48 k-points) on 16 vCPUs (AMD EPYC).", "r²SCAN single point with band energies (8 atoms, 300 k-points, bands at 256 k-points): 9 s on 16 vCPUs (AMD EPYC).", "The learned potential PET-MAD, relaxations of the shaken end members, with the choice of their supercell (64 atoms): 54 s on 4 vCPUs (AMD EPYC).", "icet and the learned potential PET-MAD, search for a special quasirandom structure, and its relaxation to start DFT from (64 atoms): 1.7 min on 4 vCPUs (AMD EPYC).", "Together these used 3.2 vCPU-hours.", "Its runs, timed or not, include those on its pure end members."]}}